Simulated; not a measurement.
{"material": "amorphous Dy₀.₆Al₀.₄O₁.₅ on monolayer WS₂", "family": "amorphous insulators on monolayer channels", "design": {"channel": "WS2", "host": "Dy", "guest": "Al", "share": 0.4, "nitrogen": 0}, "what": "one periodic stack of amorphous Dy₀.₆Al₀.₄O₁.₅ and monolayer WS₂, with two interfaces", "formula": "Al19Dy29W12H8O76S24", "method": "A stack is periodic, with one perfect trigonal prismatic sheet of 12 formula units between the two faces of a film of the insulator. The film was melted and quenched alone by the learned potential PET-MAD, with every mass set to 25 u, and four hydrogens on each face, which extra anions balance (two H₂O in an oxide). Restraints kept it within 21 Å, the anions apart, and each hydrogen on an anion near its face. That potential, with D3's dispersion, laid the sheet on the film and set the stack's height. Then r²SCAN+rVV10 relaxed its atoms for up to about eight steps at Γ, and r²SCAN at one other k-point lined up the sheet and the film's middle by the potentials at their atoms. The insulator's edges are medians over 6 cells of the glass alone, which PET-MAD quenched and r²SCAN relaxed. They are from PBE0 with 1/ε∞ of exact exchange, in one snapshot of PET-MAD's zero-point and 300 K vibrations. The sheet is cut from the 2H crystal, as r²SCAN+rVV10 relaxes that. Its edges are the free sheet's in HSE06, each moved as spin–orbit coupling moves r²SCAN's. The code is our DFT code, but for the crystal, the spin–orbit shifts and the glass's ε∞, which are VASP's.", "check_against_measurements": {"summary": "This method failed its check, against 20 barriers for holes by photoemission on MoS₂ and WS₂ of one or more layers. A change of insulator was 1.31 eV off (root mean square), where 0.5 was allowed and predicting no change gives 1.28. The values were 1.0 eV off, and the worst, one each of TiO₂ and ZnO, 2.5 eV. Three changes of channel on silica were 0.95 eV off, against 0.57. Six conduction edges by internal photoemission were from 0.4 eV too low to 1.4 eV too high. These figures are from before hydrogen was tethered to the anions in the melt. The channel's gap, which the barrier for electrons subtracts, is unchecked, as are the density, the permittivity and the bonds.", "properties": {}}, "known_limit": "Where our DFT code holds a lanthanide's 4f shell in the core, it uses pslibrary's PAW files with an added f projector. That projector was set by agreement with VASP, so a repeat in VASP isn't wholly independent.", "caveats": ["The barriers rest on the dipoles of the film's faces, which the potential and the assumed amount of hydrogen set, and the standard errors leave that out. The potential feels no long-range field, and nothing keeps a film unpolarised. So a stack's barriers are for the film's middle, between faces whose own can differ by 2 eV. An insulator that is grown on a sheet may meet it quite differently, and its screening of the sheet's gap isn't included.", "A stack has a gap if r²SCAN gives it over 0.3 eV at its one k-point. The others are averaged in, and the mean is unsound if they are the majority.", "The learned potential treated Dy as Y. DFT has Dy with its 4f shell in the core, so the edges leave out any 4f levels.", "By our own rule, a cell is partly crystallised if its cations' strongest Bragg peak is over half a perfect crystal's. Glassy ones have 0.15 to 0.4 of it, and some lie between.", "The hybrid's gaps of these glasses can miss those of real films by about 2 eV either way. Silica's is 9.9 eV against a measured 8.9 (Afanas'ev and Stesmans, 2000).", "The quick quench leaves defects in some films, such as molecules of water, or silicon with under four anions."], "this_stack": {"electron_barrier_ev": 3.134, "hole_barrier_ev": 1.032, "r2scan_gap_at_one_k_point_ev": 1.775}, "mean_of_all_stacks": {"electron_barrier_ev": 2.93, "hole_barrier_ev": 1.237, "percent_with_a_gap": 100.0}, "partly_crystallised": false, "strongest_bragg_peak_of_the_cations": 0.327, "closest_pair_across_without_hydrogen": {"atoms": "S–O", "angstrom": 3.08}, "hydrogens_on_no_anion": 0, "oxygens_with_two_or_more_hydrogens": 0, "quench_ps": 14.4, "structure_from_learned_potential": {"lattice_angstrom": [[10.97, 0.0, 0.0], [-5.485, 9.5, 0.0], [0.0, 0.0, 25.229]], "sites_fractional": [["W", 0.1429, 0.6444, 0.0631], ["S", 0.8083, 0.3099, 0.0035], ["S", 0.8106, 0.3121, 0.1265], ["W", 0.3113, 0.9782, 0.0625], ["S", 0.9754, 0.6425, 0.0007], ["S", 0.9775, 0.6468, 0.125], ["W", 0.1433, 0.1458, 0.0622], ["S", 0.8078, 0.8109, 0.0008], ["S", 0.813, 0.8121, 0.1243], ["W", 0.3091, 0.4773, 0.0634], ["S", 0.9754, 0.1453, 0.0012], ["S", 0.9778, 0.1447, 0.1253], ["W", 0.4757, 0.8109, 0.064], ["S", 0.1426, 0.4771, 0.0015], ["S", 0.1431, 0.479, 0.1255], ["W", 0.4747, 0.3099, 0.0637], ["S", 0.1439, 0.9783, 0.0003], ["S", 0.1411, 0.9759, 0.1217], ["W", 0.6432, 0.6458, 0.0636], ["S", 0.3109, 0.312, 0.001], ["S", 0.3082, 0.3102, 0.1252], ["W", 0.8102, 0.9778, 0.0636], ["S", 0.4767, 0.6447, 0.0018], ["S", 0.475, 0.6437, 0.1252], ["W", 0.642, 0.1445, 0.0649], ["S", 0.3107, 0.8111, 0.0011], ["S", 0.3087, 0.8121, 0.1252], ["W", 0.8114, 0.4785, 0.0643], ["S", 0.4782, 0.1456, 0.0015], ["S", 0.4744, 0.1447, 0.1256], ["W", 0.9749, 0.8092, 0.0615], ["S", 0.6427, 0.4768, 0.0036], ["S", 0.6434, 0.4786, 0.1251], ["W", 0.977, 0.3117, 0.064], ["S", 0.6427, 0.9785, 0.0026], ["S", 0.6437, 0.9773, 0.1264], ["O", 0.2082, 0.936, 0.6874], ["O", 0.4749, 0.023, 0.2406], ["O", 0.7638, 0.111, 0.7923], ["O", 0.3896, 0.4978, 0.544], ["Dy", 0.7728, 0.4707, 0.5086], ["O", 0.016, 0.8032, 0.773], ["O", 0.302, 0.2651, 0.7515], ["Dy", 0.7814, 0.4467, 0.635], ["Al", 0.2225, 0.6688, 0.298], ["Al", 0.8981, 0.1689, 0.663], ["Dy", 0.6405, 0.6458, 0.5784], ["O", 0.3674, 0.7345, 0.7627], ["Al", 1.0, 0.4702, 0.7143], ["Dy", 0.6429, 0.5919, 0.2951], ["O", 0.9707, 0.6005, 0.6852], ["O", 0.9154, 0.3792, 0.3643], ["O", 0.9612, 0.5071, 0.5672], ["O", 0.8759, 0.3671, 0.4693], ["O", 0.0106, 0.963, 0.6145], ["O", 0.9607, 0.4506, 0.7824], ["O", 0.8502, 0.0173, 0.2712], ["O", 0.7246, 0.502, 0.7918], ["O", 0.2571, 0.6629, 0.6084], ["Dy", 0.1776, 0.8735, 0.3734], ["O", 0.0607, 0.5202, 0.281], ["Dy", 0.3206, 0.2639, 0.2902], ["Dy", 0.4307, 0.8067, 0.4948], ["O", 0.3405, 0.0803, 0.3197], ["O", 0.7565, 0.6376, 0.6507], ["Dy", 0.3103, 0.5112, 0.7703], ["O", 0.5761, 0.782, 0.6249], ["Dy", 0.3251, 0.8888, 0.6266], ["Dy", 0.2784, 0.8742, 0.764], ["O", 0.5518, 0.2245, 0.3991], ["O", 0.4853, 0.1637, 0.5012], ["O", 0.9073, 0.9083, 0.4587], ["Al", 0.5939, 0.4804, 0.8392], ["O", 0.8295, 0.6847, 0.5333], ["Al", 0.134, 0.6448, 0.5593], ["O", 0.7226, 0.2704, 0.568], ["Dy", 0.5853, 0.9047, 0.2524], ["Dy", 0.9207, 0.2814, 0.5457], ["O", 0.9921, 0.9051, 0.3522], ["O", 0.4444, 0.5589, 0.6944], ["Al", 0.5507, 0.1377, 0.5607], ["Dy", 0.5494, 0.8098, 0.7076], ["Al", 0.304, 0.979, 0.2599], ["O", 0.4355, 0.6487, 0.4421], ["Al", 0.7743, 0.9448, 0.4767], ["O", 0.4698, 0.3104, 0.8544], ["O", 0.1415, 0.1359, 0.5312], ["O", 0.4361, 0.1087, 0.7702], ["O", 0.8244, 0.5864, 0.3235], ["O", 0.6549, 0.7417, 0.2318], ["Al", 0.342, 0.4823, 0.4738], ["Dy", 0.096, 0.1521, 0.4433], ["O", 0.9215, 0.4352, 0.8885], ["O", 0.7403, 0.0335, 0.6976], ["Al", 0.8661, 0.9544, 0.3387], ["O", 0.1725, 0.7515, 0.8389], ["O", 0.166, 0.8196, 0.5604], ["O", 0.211, 0.6356, 0.4995], ["Dy", 0.0216, 0.8821, 0.5334], ["O", 0.2809, 0.2626, 0.6251], ["O", 0.1916, 0.0682, 0.8172], ["Dy", 0.8426, 0.7151, 0.4054], ["O", 0.6406, 0.9441, 0.4383], ["O", 0.4071, 0.7283, 0.2878], ["O", 0.1353, 0.3199, 0.8119], ["Dy", 0.9343, 0.2844, 0.8336], ["O", 0.9508, 0.0278, 0.8071], ["Dy", 0.6493, 0.1635, 0.7318], ["O", 0.9989, 0.1308, 0.7163], ["O", 0.1564, 0.4699, 0.7041], ["Dy", 0.3898, 0.2851, 0.545], ["O", 0.7022, 0.7885, 0.3477], ["O", 0.2353, 0.6839, 0.3681], ["O", 0.5217, 0.9638, 0.5644], ["O", 0.7222, 0.576, 0.8886], ["Dy", 0.4873, 0.8016, 0.3748], ["O", 0.2352, 0.0789, 0.2302], ["Dy", 0.967, 0.8086, 0.6868], ["O", 0.0213, 0.7022, 0.4271], ["O", 0.8127, 0.0875, 0.5994], ["O", 0.6076, 0.4315, 0.569], ["Dy", 0.3736, 0.1808, 0.6839], ["O", 0.1685, 0.3155, 0.2951], ["Al", 0.024, 0.9212, 0.8223], ["O", 0.6244, 0.0189, 0.3298], ["Dy", 0.2735, 0.4787, 0.6346], ["O", 0.7808, 0.3203, 0.2743], ["O", 0.6729, 0.8448, 0.5304], ["O", 0.2375, 0.0568, 0.4306], ["Al", 0.8941, 0.4773, 0.3092], ["O", 0.1615, 0.379, 0.4545], ["O", 0.5202, 0.3933, 0.2441], ["O", 0.9627, 0.815, 0.8785], ["Al", 0.3671, 0.1982, 0.8065], ["O", 0.3936, 0.3532, 0.4557], ["Dy", 0.965, 0.2695, 0.2975], ["Al", 0.4117, 0.0898, 0.4397], ["O", 0.3878, 0.9198, 0.4276], ["Dy", 0.5774, 0.1814, 0.3083], ["O", 0.9193, 0.1189, 0.3708], ["O", 0.6841, 0.511, 0.4365], ["O", 0.0532, 0.2719, 0.6151], ["O", 0.4188, 0.1218, 0.6035], ["O", 0.1966, 0.8121, 0.2836], ["Dy", 0.6358, 0.5644, 0.7281], ["Al", 0.832, 0.0074, 0.7538], ["O", 0.8623, 0.3107, 0.6814], ["Al", 0.1188, 0.1747, 0.7753], ["O", 0.6025, 0.3336, 0.692], ["Dy", 0.0829, 0.5312, 0.4276], ["O", 0.8838, 0.1287, 0.482], ["O", 0.7546, 0.8192, 0.7366], ["Al", 0.6594, 0.9335, 0.5876], ["O", 0.4908, 0.4166, 0.3457], ["Al", 0.1071, 0.1452, 0.601], ["Al", 0.5282, 0.3793, 0.4094], ["Dy", 0.7784, 0.1838, 0.4156], ["O", 0.4719, 0.9645, 0.6942], ["Dy", 0.9278, 0.6054, 0.8332], ["O", 0.5153, 0.5585, 0.802], ["H", 0.534, 0.3871, 0.2067], ["H", 0.6229, 0.6993, 0.1974], ["H", 0.8804, 0.979, 0.243], ["H", 0.1926, 0.0599, 0.1956], ["H", 0.8686, 0.7802, 0.8918], ["H", 0.7004, 0.5443, 0.9247], ["H", 0.8918, 0.4252, 0.9249], ["H", 0.2281, 0.7304, 0.8625]]}, "structure_after_r2scan": {"lattice_angstrom": [[10.97, 0.0, 0.0], [-5.485, 9.5, 0.0], [0.0, 0.0, 25.229]], "sites_fractional": [["W", 0.1153, 0.6034, 0.0617], ["S", 0.781, 0.2688, 0.0002], ["S", 0.7822, 0.2704, 0.1246], ["W", 0.2827, 0.9372, 0.0615], ["S", 0.9489, 0.6032, 0.9992], ["S", 0.949, 0.6043, 0.1239], ["W", 0.1156, 0.104, 0.0612], ["S", 0.7816, 0.7712, 0.999], ["S", 0.7842, 0.7705, 0.1234], ["W", 0.2814, 0.4365, 0.0615], ["S", 0.9483, 0.1038, 0.9994], ["S", 0.9495, 0.1037, 0.1241], ["W", 0.4483, 0.77, 0.0622], ["S", 0.1148, 0.4366, 0.9994], ["S", 0.1153, 0.4371, 0.1242], ["W", 0.4471, 0.2688, 0.0617], ["S", 0.1163, 0.9374, 0.9989], ["S", 0.1136, 0.9351, 0.1225], ["W", 0.6158, 0.6046, 0.0617], ["S", 0.2819, 0.2703, 0.999], ["S", 0.2816, 0.2708, 0.1237], ["W", 0.7824, 0.9369, 0.0619], ["S", 0.4486, 0.604, 0.9995], ["S", 0.4478, 0.6024, 0.1238], ["W", 0.6146, 0.1037, 0.0625], ["S", 0.2825, 0.77, 0.9996], ["S", 0.2814, 0.7703, 0.1242], ["W", 0.783, 0.4368, 0.0621], ["S", 0.449, 0.1034, 0.9993], ["S", 0.4479, 0.1038, 0.1241], ["W", 0.9482, 0.7696, 0.0607], ["S", 0.6147, 0.4355, 0.0006], ["S", 0.6153, 0.4368, 0.1235], ["W", 0.9487, 0.2704, 0.062], ["S", 0.6149, 0.937, 0.0003], ["S", 0.6158, 0.9369, 0.1248], ["O", 0.2162, 0.949, 0.6875], ["O", 0.4928, 0.0323, 0.2424], ["O", 0.7709, 0.1251, 0.7909], ["O", 0.3959, 0.5099, 0.5452], ["Dy", 0.7761, 0.4801, 0.5084], ["O", 0.0261, 0.8172, 0.7732], ["O", 0.3086, 0.2777, 0.7522], ["Dy", 0.7882, 0.4599, 0.6347], ["Al", 0.2333, 0.6814, 0.3002], ["Al", 0.9062, 0.1835, 0.6627], ["Dy", 0.6481, 0.6586, 0.5784], ["O", 0.3729, 0.7454, 0.7627], ["Al", 0.0087, 0.4842, 0.7133], ["Dy", 0.6497, 0.6002, 0.3], ["O", 0.9777, 0.6142, 0.6853], ["O", 0.9258, 0.3887, 0.3653], ["O", 0.9672, 0.5218, 0.5667], ["O", 0.8815, 0.3785, 0.4693], ["O", 0.0176, 0.9755, 0.615], ["O", 0.9724, 0.4669, 0.7819], ["O", 0.8587, 0.0252, 0.2728], ["O", 0.7343, 0.5172, 0.7917], ["O", 0.2647, 0.6767, 0.6085], ["Dy", 0.1861, 0.8846, 0.3743], ["O", 0.0745, 0.5297, 0.2837], ["Dy", 0.3298, 0.2699, 0.2901], ["Dy", 0.4373, 0.8201, 0.4971], ["O", 0.3512, 0.0889, 0.3193], ["O", 0.7651, 0.6516, 0.6498], ["Dy", 0.3171, 0.5228, 0.7694], ["O", 0.5806, 0.7937, 0.6254], ["Dy", 0.333, 0.9023, 0.6268], ["Dy", 0.2867, 0.887, 0.7636], ["O", 0.5545, 0.2392, 0.3978], ["O", 0.4957, 0.18, 0.5011], ["O", 0.9173, 0.9242, 0.4592], ["Al", 0.6019, 0.4924, 0.8384], ["O", 0.8341, 0.6971, 0.5305], ["Al", 0.141, 0.6581, 0.5597], ["O", 0.7303, 0.2845, 0.5681], ["Dy", 0.6018, 0.9149, 0.2586], ["Dy", 0.9285, 0.2963, 0.5462], ["O", 0.9998, 0.9102, 0.3525], ["O", 0.4521, 0.5713, 0.6946], ["Al", 0.5588, 0.1513, 0.5608], ["Dy", 0.557, 0.8213, 0.7082], ["Al", 0.3202, 0.9878, 0.2604], ["O", 0.4444, 0.6628, 0.4442], ["Al", 0.7841, 0.9593, 0.4787], ["O", 0.4801, 0.3219, 0.8547], ["O", 0.1491, 0.1482, 0.532], ["O", 0.4423, 0.1209, 0.77], ["O", 0.8299, 0.5901, 0.3255], ["O", 0.6452, 0.7346, 0.2329], ["Al", 0.3478, 0.496, 0.4753], ["Dy", 0.1068, 0.1664, 0.4453], ["O", 0.9168, 0.441, 0.8884], ["O", 0.747, 0.0457, 0.6965], ["Al", 0.8783, 0.9653, 0.3405], ["O", 0.1815, 0.7646, 0.8392], ["O", 0.1739, 0.8332, 0.5603], ["O", 0.2189, 0.6467, 0.5005], ["Dy", 0.0278, 0.8945, 0.5346], ["O", 0.288, 0.275, 0.6256], ["O", 0.1987, 0.0823, 0.819], ["Dy", 0.8517, 0.7286, 0.4095], ["O", 0.6504, 0.9575, 0.4402], ["O", 0.4185, 0.7424, 0.2918], ["O", 0.1414, 0.3337, 0.812], ["Dy", 0.9392, 0.2975, 0.8321], ["O", 0.9578, 0.0411, 0.8065], ["Dy", 0.654, 0.1744, 0.7306], ["O", 0.0067, 0.1462, 0.7161], ["O", 0.164, 0.4824, 0.7032], ["Dy", 0.3971, 0.2978, 0.5461], ["O", 0.7116, 0.8024, 0.3485], ["O", 0.2427, 0.6991, 0.3701], ["O", 0.5299, 0.9779, 0.5655], ["O", 0.7273, 0.5845, 0.8897], ["Dy", 0.4948, 0.816, 0.3784], ["O", 0.2611, 0.0901, 0.2257], ["Dy", 0.9738, 0.821, 0.6871], ["O", 0.0303, 0.7155, 0.4292], ["O", 0.8207, 0.1023, 0.5992], ["O", 0.6151, 0.4448, 0.5697], ["Dy", 0.3798, 0.193, 0.6843], ["O", 0.1665, 0.3036, 0.2776], ["Al", 0.0309, 0.9345, 0.8223], ["O", 0.6415, 0.0376, 0.3332], ["Dy", 0.2835, 0.493, 0.6339], ["O", 0.7981, 0.3293, 0.2737], ["O", 0.6827, 0.8589, 0.532], ["O", 0.2462, 0.0696, 0.4297], ["Al", 0.9057, 0.4864, 0.3101], ["O", 0.1684, 0.3928, 0.4545], ["O", 0.5468, 0.3834, 0.2529], ["O", 0.9654, 0.8257, 0.878], ["Al", 0.3741, 0.2104, 0.8067], ["O", 0.3963, 0.3639, 0.4572], ["Dy", 0.9743, 0.2778, 0.2985], ["Al", 0.4206, 0.1038, 0.4398], ["O", 0.3978, 0.9334, 0.4293], ["Dy", 0.592, 0.1979, 0.3086], ["O", 0.9369, 0.1322, 0.3718], ["O", 0.6871, 0.522, 0.4359], ["O", 0.0621, 0.2867, 0.615], ["O", 0.4269, 0.1356, 0.6037], ["O", 0.2062, 0.8219, 0.2829], ["Dy", 0.6432, 0.5755, 0.7269], ["Al", 0.8399, 0.0211, 0.7529], ["O", 0.8694, 0.3246, 0.6812], ["Al", 0.1254, 0.1881, 0.7758], ["O", 0.6091, 0.3474, 0.6922], ["Dy", 0.0882, 0.5428, 0.4292], ["O", 0.8943, 0.1434, 0.4827], ["O", 0.7641, 0.8322, 0.7358], ["Al", 0.667, 0.9469, 0.5891], ["O", 0.4841, 0.4319, 0.3476], ["Al", 0.1142, 0.1584, 0.6015], ["Al", 0.5291, 0.3915, 0.4099], ["Dy", 0.7903, 0.1945, 0.4159], ["O", 0.479, 0.9758, 0.6948], ["Dy", 0.9381, 0.619, 0.8315], ["O", 0.5225, 0.5692, 0.8015], ["H", 0.5739, 0.3769, 0.2171], ["H", 0.587, 0.6798, 0.2036], ["H", 0.906, 0.0032, 0.2454], ["H", 0.1893, 0.0559, 0.1989], ["H", 0.8695, 0.7855, 0.8902], ["H", 0.6994, 0.5455, 0.9246], ["H", 0.8443, 0.4164, 0.9145], ["H", 0.2397, 0.7393, 0.8595]]}, "definitions": "The barrier for holes is the channel's valence edge less the insulator's, and that for electrons is the insulator's conduction edge less the channel's. By our own rule, the glass's valence edge passes over one filled level for every 20 anions, which in oxides usually puts it 0.2 to 0.7 eV under the highest, and with nitrogen can put it further. Its conduction edge passes over up to as many empty levels that are spread over fewer than ten atoms.", "run_times": ["r²SCAN and HSE06 on the channel in our DFT code, 2 runs (3 to 12 atoms): 22 to 28 s each on 16 vCPUs (AMD EPYC, Intel Xeon).", "melt, quench and vibrations of the glass with PET-MAD, 6 runs (105 atoms): 849 to 992 s each on 4 vCPUs (Intel Xeon).", "r²SCAN relaxation of the glass in our DFT code, 6 runs (105 atoms): 105 to 225 s each on 16 vCPUs (AMD EPYC).", "levels of the glass in our DFT code, once with HSE06 and twice with dielectric-dependent PBE0, 6 runs (105 atoms): 198 to 584 s each on 16 vCPUs (AMD EPYC, Intel Xeon).", "melt and quench of the film with PET-MAD, 16 runs (132 atoms): 910 to 2,129 s each on 4 vCPUs (AMD EPYC, Intel Xeon).", "relaxation of the sheet on the film with PET-MAD and D3, 16 runs (168 atoms): 279 to 630 s each on 4 vCPUs (AMD EPYC, Intel Xeon).", "r²SCAN+rVV10 relaxation of the stack in our DFT code, 16 runs (168 atoms): 64 to 217 s each on 16 vCPUs (AMD EPYC, Intel Xeon)."]}